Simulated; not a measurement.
{"formula": "CuMnCrSe4", "space_group": "Imma", "property": "magnetic moments under pressure", "method": {"name": "r²SCAN, from cells of slightly less and more volume with the shape and atoms relaxed, at 0 K", "program": "dft", "known_error": "In our tests of r²SCAN on three strongly magnetic metals, the net moment's fall with pressure was within 12% of the measured one in two of them, but three times too small in YFe₂, and in 29 crystals whose d ln m/d ln V was 1 or more, another meta-GGA found no magnetic order in half, and typically differed by a factor of two in the rest."}, "notes": ["The remaining notes are on the crystal's structure and ground state.", "Without a U, r²SCAN can turn an insulating sulfide or selenide with moments into a metal, as r²SCAN did GaV₄S₈ in our tests, though most such metals had no gap in HSE06 either.", "r²SCAN can give a metal moments that are too large, or that the real one lacks, and can choose the wrong order."], "values": {"log_moment_slope_with_log_volume": 0.79, "hydrostatic_bulk_modulus_GPa": 75.8}, "structure": {"cell": {"a": 7.415, "b": 7.343, "c": 10.34}, "sites": [["Cu", "4e", 0, 0.25, 0.6215], ["Mn", "4c", 0.25, 0.25, 0.25], ["Cr", "4a", 0, 0, 0], ["Se", "8h", 0, 0.0137, 0.2442], ["Se", "8i", 0.2331, 0.25, 0.0073]], "relaxed_in": "r²SCAN", "starting_structure": "a guess, made by putting other elements into another crystal's structure, and relaxing or resizing it with learned potentials"}, "ground_state": {"method": "r²SCAN", "program": "dft", "energy_above_hull_meV_per_atom": 0, "magnetic_order": "ferromagnetic"}, "notes_on_the_results": {"notes": ["With 2% less and more volume (steps of 0.02 in ln V), and the shape and atoms relaxed, in the same magnetic order, the pressure changes by +1.59 and −1.44 GPa, which is a bulk modulus of 75.8 GPa. Each 1% of volume changes a by 0.34%, b by 0.33% and c by 0.34%.", "The integral of the spin density's size, which is 1.15 μB per atom, changes by −1.58% when squeezed and by +1.57% when stretched, so d ln m/d ln V is 0.79. The net moment changes by 0.000 and −0.001 μB per formula unit."]}, "run_times": {"this_property": ["r²SCAN relaxation in a fixed cell, 6 runs (14 atoms, 300 k-points, spin-polarised): from 29 s (2 steps) to 1.9 min (4 steps) on 16 vCPUs, summing to 6.3 min."]}}